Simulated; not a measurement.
{"formula": "Cs2ZrSe3", "space_group": "Cmcm", "property": "electronic permittivity and Born charges", "method": {"name": "HSE06 perturbation theory, with the ions held, on the structure from r²SCAN+rVV10", "program": "dft", "known_error": "In our tests of HSE06 on 19 crystals without moments, the electronic permittivity was typically 2% from the measured one, and at worst 35% too low."}, "notes": ["Those differ slightly, which adds to the error of any difference between the runs, and can by itself fail a check.", "The indices and the reflectance, at normal incidence, hold well below the gap and above the vibrations, and the polarisability is by Clausius and Mossotti's relation. A single permittivity is a mean over directions, and the single index and the reflectance follow from the mean electronic permittivity. The principal indices are listed lowest first, and the birefringence is their spread.", "Tensors have x along a and y in the plane of a and b, and a Born tensor is that of the atom at its site's listed position, with a row for each direction of the field. An element's sites are numbered in the structure's order.", "The structure's stability wasn't tested in HSE06.", "The remaining notes are on the crystal's structure and ground state.", "The gap in r²SCAN+rVV10 is typically 20 to 30% too narrow, by our tests."], "structure": {"cell": {"a": 13.004, "b": 9.535, "c": 7.125}, "sites": [["Cs", "8g", 0.1539, 0.1642, 0.25], ["Zr", "4c", 0, 0.5821, 0.25], ["Se", "4c", 0, 0.8426, 0.25], ["Se", "8e", 0.3612, 0, 0]], "relaxed_in": "r²SCAN+rVV10", "starting_structure": "a calculated one from the Materials Project"}, "values": {"electronic_permittivity": 4.45, "refractive_index": 2.11, "principal_refractive_indices": [1.945, 2.049, 2.319], "birefringence": 0.374, "reflectance_below_the_gap": 0.127, "electronic_polarisability_Å3_per_formula_unit": 28.2, "electronic_permittivity_tensor": [[3.78, 0, 0], [0, 4.2, 0], [0, 0, 5.38]], "born_charges_e": [{"site": "Cs", "mean": 1.36, "tensor": [[1.38, -0.36, 0], [-0.17, 1.47, 0], [0, 0, 1.22]]}, {"site": "Zr", "mean": 3.45, "tensor": [[2.03, 0, 0], [0, 2.65, 0], [0, 0, 5.67]]}, {"site": "Se1", "mean": -1.93, "tensor": [[-1.08, 0, 0], [0, -3.43, 0], [0, 0, -1.28]]}, {"site": "Se2", "mean": -2.12, "tensor": [[-1.86, 0, 0], [0, -1.08, -0.49], [0, -1.09, -3.42]]}]}, "ground_state": {"method": "r²SCAN+rVV10", "program": "dft", "energy_above_hull_meV_per_atom": 0, "magnetic_order": "none"}, "notes_on_the_results": {"notes": ["The field's first k-mesh was too coarse, so HSE06's response is from a finer one."]}, "run_times": {"this_property": ["HSE06 single point (12 atoms, 16 k-points): 10 s on 16 vCPUs (AMD EPYC).", "HSE06 DFPT permittivity and Born charges with their ground state (12 atoms, 16 k-points): 11 min on 32 vCPUs (Intel Xeon).", "r²SCAN DFPT permittivity and Born charges with their ground state (12 atoms, 16 k-points): 1.8 min on 16 vCPUs (Intel Xeon).", "r²SCAN DFPT permittivity and Born charges with their ground state (12 atoms, 36 k-points, 6×6×6 k-mesh for the density and further k-points of its own for the field's response): 98 s on 16 vCPUs (AMD EPYC).", "HSE06 DFPT permittivity and Born charges with their ground state (12 atoms, 36 k-points, further k-points of its own for the field's response): 5.8 min on 32 vCPUs (AMD EPYC).", "Together these used 9.9 vCPU-hours."]}}